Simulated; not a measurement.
{"series": "Light impurities in TiAl₃, between the sites", "what_changes": "the guest", "about": "These values are gathered from the members' own records, and the series may have further members that aren't given here. A pair of members is compared in the methods that have both. The methods disagree on it if two put it in opposite orders, each by more than any stated margin, and it's otherwise too close to tell if one is within that margin. Signs are counted likewise. A percentage is null where the mean size is within the margin. Agreement between methods doesn't show that they're right.", "quantities": [{"quantity": "the static solution energy from the guest's element, in eV", "methods_and_checks": ["Calculated in VASP, in an ideal crystal, at r²SCAN's structures, which began from learned potentials' searches. The other methods are single points. We found no sound measurement for this sort of guest and host, so these values are unchecked."], "members": [{"member": "H", "note": "The guest's element is taken as H₂ gas.", "r²SCAN": 0.14, "r²SCAN+rVV10": 0.1, "PBEsol": -0.04, "RPBE": 0.29}, {"member": "He", "note": "The guest's element is taken as He gas.", "r²SCAN": 3.5, "r²SCAN+rVV10": 3.48, "PBEsol": 3.19, "RPBE": 3.48}, {"member": "B", "note": "The guest's element is taken as α-rhombohedral B.", "r²SCAN": 0.93, "r²SCAN+rVV10": 0.93, "PBEsol": 0.95, "RPBE": 0.91}, {"member": "C", "note": "The guest's element is taken as diamond, which is not its standard state.", "r²SCAN": 0.36, "r²SCAN+rVV10": 0.37, "PBEsol": 0.42, "RPBE": 0.42}, {"member": "N", "note": "The guest's element is taken as N₂ gas.", "r²SCAN": -0.9, "r²SCAN+rVV10": -1.02, "PBEsol": -1.09, "RPBE": -0.36}, {"member": "O", "note": "The guest's element is taken as O₂ gas.", "r²SCAN": -2.26, "r²SCAN+rVV10": -2.36, "RPBE": -1.74}, {"member": "F", "note": "The guest's element is taken as F₂ gas.", "r²SCAN": -1.44, "r²SCAN+rVV10": -1.5, "PBEsol": -1.3, "RPBE": -0.98}, {"member": "P", "note": "The guest's element is taken as P₂ gas, which is not its standard state.", "r²SCAN": 0.47, "r²SCAN+rVV10": 0.29, "PBEsol": 0.23, "RPBE": 0.83}, {"member": "S", "note": "The guest's element is taken as S₂ gas, which is not its standard state.", "r²SCAN": 1.41, "r²SCAN+rVV10": 1.25, "PBEsol": 0.84, "RPBE": 1.52}, {"member": "Cl", "note": "The guest's element is taken as Cl₂ gas.", "r²SCAN": 3.68, "r²SCAN+rVV10": 3.54, "PBEsol": 3.21, "RPBE": 3.79}, {"member": "Ar", "note": "The guest's element is taken as Ar gas. In its lowest form the guest has taken a host atom's site, and pushed that atom out. In the lowest interstitial at least one of the host's atoms has left its own site, which may take a high barrier. The values assume that such an atom stays near, though it may go off altogether and leave the guest with a vacancy. By the quicker settings, the guest in the undisturbed crystal lies about 1.5 eV higher, and would have a higher solution energy, a stronger binding to vacancies and perhaps a lower barrier, by up to that much. Its own record lists a doubt.", "r²SCAN": 8.4, "r²SCAN+rVV10": 8.29, "PBEsol": 8.08, "RPBE": 8.34}, {"member": "Br", "note": "The guest's element is taken as Br₂ gas, which is not its standard state. In its lowest form the guest has taken a host atom's site, and pushed that atom out.", "r²SCAN": 4.65, "r²SCAN+rVV10": 4.5, "PBEsol": 4.25, "RPBE": 4.7}, {"member": "I", "note": "The guest's element is taken as I₂ gas, which is not its standard state. In its lowest form the guest has taken a host atom's site, and pushed that atom out. In the lowest interstitial at least one of the host's atoms has left its own site, which may take a high barrier. The values assume that such an atom stays near, though it may go off altogether and leave the guest with a vacancy. Its own record lists a doubt.", "r²SCAN": 5.14, "r²SCAN+rVV10": 4.91, "PBEsol": 4.53, "RPBE": 5.17}]}, {"quantity": "the static migration barrier in the easiest direction, in eV", "methods_and_checks": [{"for": ["H"], "about": "Calculated in VASP, in an ideal crystal, at r²SCAN's structures, which began from learned potentials' searches. The other methods are single points. A check against measurements of hydrogen in compounds had too few cases for a verdict."}, {"for": ["He", "F", "P", "S", "Cl", "Ar", "Br", "I"], "about": "Calculated in VASP, in an ideal crystal, at r²SCAN's structures, which began from learned potentials' searches. The other methods are single points. We found no sound measurement for this sort of guest and host, so these values are unchecked."}, {"for": ["B", "C", "N", "O"], "about": "Calculated in VASP, in an ideal crystal, at r²SCAN's structures, which began from learned potentials' searches. The other methods are single points. A check against measurements of B, C, N or O in compounds had too few cases for a verdict."}], "members": [{"member": "H", "r²SCAN": 0.45, "r²SCAN+rVV10": 0.46, "PBEsol": 0.47, "RPBE": 0.42}, {"member": "He", "note": "With vacancies in equilibrium, r²SCAN has at most about 10^-1 of the guests as interstitials at 400 °C.", "r²SCAN": 0.73, "r²SCAN+rVV10": 0.74, "PBEsol": 0.76, "RPBE": 0.63}, {"member": "B", "r²SCAN": 1.43, "r²SCAN+rVV10": 1.46, "PBEsol": 1.32, "RPBE": 1.3}, {"member": "C", "r²SCAN": 2.2, "r²SCAN+rVV10": 2.21, "PBEsol": 2.11, "RPBE": 2.02}, {"member": "N", "r²SCAN": 1.46, "r²SCAN+rVV10": 1.49, "PBEsol": 1.54, "RPBE": 1.28}, {"member": "O", "r²SCAN": 0.31, "r²SCAN+rVV10": 0.32, "PBEsol": 0.37, "RPBE": 0.27}, {"member": "F", "r²SCAN": 0.17, "r²SCAN+rVV10": 0.16, "PBEsol": 0.2, "RPBE": 0.16}, {"member": "P", "note": "With vacancies in equilibrium, r²SCAN has at most about 10^-14 of the guests as interstitials at 400 °C.", "r²SCAN": 1.49, "r²SCAN+rVV10": 1.52, "PBEsol": 1.29, "RPBE": 1.17}, {"member": "S", "note": "With vacancies in equilibrium, r²SCAN has at most about 10^-16 of the guests as interstitials at 400 °C. Its own record lists a doubt.", "r²SCAN": 0.64, "r²SCAN+rVV10": 0.65, "PBEsol": 0.77, "RPBE": 0.64}, {"member": "Cl", "note": "With vacancies in equilibrium, r²SCAN has at most about 10^-18 of the guests as interstitials at 400 °C.", "r²SCAN": 0.33, "r²SCAN+rVV10": 0.33, "PBEsol": 0.42, "RPBE": 0.3}, {"member": "Ar", "note": "In its lowest form the guest has taken a host atom's site, and pushed that atom out. In the lowest interstitial at least one of the host's atoms has left its own site, which may take a high barrier. The values assume that such an atom stays near, though it may go off altogether and leave the guest with a vacancy. By the quicker settings, the guest in the undisturbed crystal lies about 1.5 eV higher, and would have a higher solution energy, a stronger binding to vacancies and perhaps a lower barrier, by up to that much. With vacancies in equilibrium, r²SCAN has at most about 10^-15 of the guests as interstitials at 400 °C. Its own record lists a doubt.", "r²SCAN": 1.4, "r²SCAN+rVV10": 1.39, "PBEsol": 1.05, "RPBE": 1.3}, {"member": "Br", "note": "In its lowest form the guest has taken a host atom's site, and pushed that atom out. With vacancies in equilibrium, r²SCAN has at most about 10^-19 of the guests as interstitials at 400 °C. Its own record lists a doubt.", "r²SCAN": 1.13, "r²SCAN+rVV10": 1.14, "PBEsol": 0.91, "RPBE": 0.98}, {"member": "I", "note": "In its lowest form the guest has taken a host atom's site, and pushed that atom out. In the lowest interstitial at least one of the host's atoms has left its own site, which may take a high barrier. The values assume that such an atom stays near, though it may go off altogether and leave the guest with a vacancy. With vacancies in equilibrium, r²SCAN has at most about 10^-21 of the guests as interstitials at 400 °C. Its own record lists a doubt.", "r²SCAN+rVV10": 2.35, "PBEsol": 2.25, "RPBE": 2.11}]}, {"quantity": "log₁₀ of a lone interstitial's diffusivity in m²/s, in the fastest direction at 400 °C, by transition-state theory with the guest's own vibrations", "methods_and_checks": [{"for": ["H"], "about": "Calculated in VASP, in an ideal crystal, at r²SCAN's structures, which began from learned potentials' searches. The other methods are single points. A check against measurements of hydrogen in compounds had too few cases for a verdict."}, {"for": ["He", "F", "P", "S", "Cl", "Ar", "Br", "I"], "about": "Calculated in VASP, in an ideal crystal, at r²SCAN's structures, which began from learned potentials' searches. The other methods are single points. We found no sound measurement for this sort of guest and host, so these values are unchecked."}, {"for": ["B", "C", "N", "O"], "about": "Calculated in VASP, in an ideal crystal, at r²SCAN's structures, which began from learned potentials' searches. The other methods are single points. A check against measurements of B, C, N or O in compounds had too few cases for a verdict."}], "members": [{"member": "H", "r²SCAN": -9.4, "r²SCAN+rVV10": -9.5, "PBEsol": -9.6, "RPBE": -9.2}, {"member": "He", "note": "With vacancies in equilibrium, r²SCAN has at most about 10^-1 of the guests as interstitials at 400 °C.", "r²SCAN": -10.4, "r²SCAN+rVV10": -10.4, "PBEsol": -10.7, "RPBE": -9.9}, {"member": "B", "r²SCAN": -17.0, "r²SCAN+rVV10": -17.1, "PBEsol": -15.9, "RPBE": -15.7}, {"member": "C", "r²SCAN": -22.1, "r²SCAN+rVV10": -22.2, "PBEsol": -21.4, "RPBE": -20.4}, {"member": "N", "r²SCAN": -17.0, "r²SCAN+rVV10": -17.3, "PBEsol": -17.5, "RPBE": -15.8}, {"member": "O", "r²SCAN": -9.2, "r²SCAN+rVV10": -9.3, "PBEsol": -9.6, "RPBE": -8.8}, {"member": "F", "r²SCAN": -8.3, "r²SCAN+rVV10": -8.3, "PBEsol": -8.3, "RPBE": -8.2}, {"member": "P", "note": "With vacancies in equilibrium, r²SCAN has at most about 10^-14 of the guests as interstitials at 400 °C.", "r²SCAN": -16.4, "r²SCAN+rVV10": -16.6, "PBEsol": -15.2, "RPBE": -14.4}, {"member": "S", "note": "With vacancies in equilibrium, r²SCAN has at most about 10^-16 of the guests as interstitials at 400 °C. Its own record lists a doubt.", "r²SCAN": -11.0, "r²SCAN+rVV10": -11.0, "PBEsol": -12.0, "RPBE": -11.1}, {"member": "Cl", "note": "With vacancies in equilibrium, r²SCAN has at most about 10^-18 of the guests as interstitials at 400 °C.", "r²SCAN": -8.6, "r²SCAN+rVV10": -8.7, "PBEsol": -9.4, "RPBE": -8.3}, {"member": "Ar", "note": "In its lowest form the guest has taken a host atom's site, and pushed that atom out. In the lowest interstitial at least one of the host's atoms has left its own site, which may take a high barrier. The values assume that such an atom stays near, though it may go off altogether and leave the guest with a vacancy. By the quicker settings, the guest in the undisturbed crystal lies about 1.5 eV higher, and would have a higher solution energy, a stronger binding to vacancies and perhaps a lower barrier, by up to that much. With vacancies in equilibrium, r²SCAN has at most about 10^-15 of the guests as interstitials at 400 °C. Its own record lists a doubt.", "r²SCAN": -17.3, "r²SCAN+rVV10": -17.2, "PBEsol": -15.0, "RPBE": -16.6}, {"member": "Br", "note": "In its lowest form the guest has taken a host atom's site, and pushed that atom out. With vacancies in equilibrium, r²SCAN has at most about 10^-19 of the guests as interstitials at 400 °C. Its own record lists a doubt.", "r²SCAN": -16.1, "r²SCAN+rVV10": -16.2, "PBEsol": -14.5, "RPBE": -15.0}, {"member": "I", "note": "In its lowest form the guest has taken a host atom's site, and pushed that atom out. In the lowest interstitial at least one of the host's atoms has left its own site, which may take a high barrier. The values assume that such an atom stays near, though it may go off altogether and leave the guest with a vacancy. With vacancies in equilibrium, r²SCAN has at most about 10^-21 of the guests as interstitials at 400 °C. Its own record lists a doubt.", "r²SCAN+rVV10": -24.5, "PBEsol": -23.5, "RPBE": -22.6}]}]}